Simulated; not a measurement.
{"formula": "Al3.467Y0.533C3", "space_group": "R-3m", "property": "random alloy", "of": {"alloy": "(Al1-xYx)4C3", "x": 0.133}, "method": {"name": "r²SCAN on a special quasirandom cell of 105 atoms, at 0 K and without the entropy of mixing; the gap is HSE06's without spin–orbit coupling, self-consistent on one k-point, plus what a dense mesh adds in the end members, and with degenerate band edges averaged", "program": "The DFT code, and icet 4.0 for the arrangement", "known_error": "In our tests on 150 semiconductors to which it gave 1 to 4 eV, HSE06 missed the measured gap by 0.3 eV on average, and was up to about 1 eV too narrow in ionic ones."}, "notes": ["The distances are means over each shared site's 1 or 3 nearest atoms in the structure that is given, and leave out any bond that the cell has formed since.", "Y is spread evenly over 2 kinds of site, though real atoms may prefer one.", "Coordinates of k are in the reciprocal axes of the conventional cell."], "caution": "Some of these results are doubtful; see the notes after them.", "structure": {"cell": {"a": 3.445, "c": 25.874}, "sites": [[{"Al": 0.867, "Y": 0.133}, "6c", 0, 0, 0.1283], [{"Al": 0.867, "Y": 0.133}, "6c", 0, 0, 0.2929], ["C", "3a", 0, 0, 0], ["C", "6c", 0, 0, 0.218]], "relaxed_in": "r²SCAN", "starting_structure": "one between the relaxed Al4C3 and Y4C3, both begun in the structure of Al4C3, which is a measured one from the Crystallography Open Database"}, "values": {"band_gap_eV": 1.97, "band_gap_with_spin_orbit_eV": null, "gap_type": null, "bowing_at_this_x_eV": null, "end_members_gaps_in_this_structure_eV": {"Al4C3": 2.15, "Y4C3": 0.53}, "mixing_energy_meV_per_atom": 68.3, "interaction_parameter_eV_per_shared_site": 1.034, "formation_energy_eV_per_atom": -0.155, "density_g_per_cm3": 3.32, "volume_Å3_per_atom": 12.66, "volume_above_vegards_law_percent": 1.6, "mean_lengths_of_the_given_structures_bonds_Å": {"Al–C": 1.99, "Y–C": 2.31}}, "ground_state": {"method": "r²SCAN", "program": "dft", "energy_above_hull_meV_per_atom": 178}, "notes_on_the_results": {"notes": ["The cell didn't keep the structure that is given, since its atoms moved up to 1.5 Å from their sites, so its values are those of a distorted form.", "The valence top has only 27% of its weight at zone-boundary point k = (0, 0, 1.5) and the conduction bottom has only 44% of its weight at zone-boundary point k = (0.5, 0, 0.5), unlike an end member's, so the gap counts as neither direct nor indirect. It may be narrower in a larger cell.", "The gap with spin–orbit coupling has no value, since an end member's gap in r²SCAN is too narrow for the coupling's change to be told. Taken as it stands, the coupling's change of 0.00 eV would give 1.97 eV.", "The bowing has no value, since a band edge is unlike the end members'. Taken as they stand, the gaps would give 1.90 eV.", "That figure is of the gap from zone-boundary point k = (0, 0, 1.5) to zone-boundary point k = (0.5, 0, 0.5), which is 2.22 eV in Al4C3 and 1.99 in Y4C3.", "Among measured and predicted phases the hull is of YAl3C3 (P6_3mc) and Al4C3 (R-3m), and lies 110 meV per atom below the end members in this structure, from which the mixing energy is taken.", "The structure is the supercell's average, in Al4C3's symmetry, and the atoms lie up to 1.47 Å from its sites. A learned potential took the relaxation's first steps, and DFT finished it.", "The formation energy is relative to fcc Al, hcp Y (ferromagnetic in r²SCAN, unlike the real metal; the moments lower that metal by about 40 meV per Y atom) and graphite."]}, "run_times": {"this_property": ["r²SCAN single point, 2 runs (7 atoms): 3 s (121 k-points, spin-polarised) and 3 s (578 k-points) on 4 vCPUs (AMD EPYC).", "r²SCAN relaxation (7 atoms, 121 k-points, 5 steps): 3 s on 4 vCPUs (AMD EPYC).", "r²SCAN single point with band energies, 2 runs (7 atoms, 121 k-points): 3 s (bands at 95 k-points) and 9 s (bands at 22 k-points) on 4 vCPUs.", "The learned potential PET-MAD, first guess at the structure, which DFT may not use (7 atoms): 13 s on 4 vCPUs (AMD EPYC).", "r²SCAN single point, 9 runs (7 atoms): from 6 s (100 k-points, spin-polarised) to 16 s (338 k-points) on 4 vCPUs, summing to 93 s.", "r²SCAN relaxation, 3 runs (7 atoms): from 6 s (50 k-points, 7 steps) to 11 s (144 k-points, 6 steps) on 4 vCPUs, summing to 24 s.", "r²SCAN relaxation (105 atoms, 2×2×2 k-mesh, 14 steps): 2.1 min on 16 vCPUs (Intel Xeon).", "r²SCAN single point with band energies, 4 runs (7 atoms): from 6 s (15 k-points, bands at 5 k-points) to 20 s (169 k-points, bands at 89 k-points) on 4 vCPUs (Intel Xeon), summing to 43 s.", "r²SCAN single point with band energies (105 atoms, 1 k-point, bands at 8 k-points): 31 s on 16 vCPUs (Intel Xeon).", "The learned potential PET-MAD, relaxations of the shaken end members, with the choice of their supercell (105 atoms): 24 s on 4 vCPUs (Intel Xeon).", "HSE06 single point with band energies, 4 runs (7 atoms, bands at 5 k-points): from 7 s (98 k-points) to 10 s (15 k-points) on 16 vCPUs, summing to 36 s.", "icet and the learned potential PET-MAD, search for a special quasirandom structure, and its relaxation to start DFT from (105 atoms): 73 s on 4 vCPUs (Intel Xeon).", "r²SCAN+SOC single point with band energies, 2 runs (7 atoms, 15 k-points, bands at 5 k-points): 8 to 15 s each on 4 vCPUs (Intel Xeon).", "HSE06 single point with unfolded bands (105 atoms, 1 k-point, bands at 4 k-points): 9.5 min on 16 vCPUs (Intel Xeon).", "Together these used 3.8 vCPU-hours.", "Its runs, timed or not, include those on its pure end members."]}}